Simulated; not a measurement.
{"formula": "KCo2As2", "space_group": "I4/mmm", "property": "Bader charges", "method": {"name": "r²SCAN, with Bader's analysis of the density", "program": "our DFT code", "known_error": "In our tests on over 100 crystals, our DFT code's and VASP's mean charges of an element differed by 0.01 e in the median, and by about 0.3 e at most, in perchlorates, where our DFT code's match a calculation with all the electrons."}, "notes": ["A Bader charge is not an oxidation state: in a salt it's usually smaller, and in an alloy it also counts how the atoms share the space.", "Our own script averages the atoms' charges, and gives any maximum of the density on a bond between two like atoms of a non-metal or metalloid to those atoms.", "Electrons between the atoms, as in an electride, count as an atom's unless the density has a maximum there."], "values": {"mean_charges_e": {"K": 0.78, "Co": 0.11, "As": -0.5}, "mean_basin_volumes_Å3": {"K": 19.8, "Co": 12.7, "As": 25.2}}, "structure": {"cell": {"a": 3.741, "c": 13.666}, "sites": [["K", "2a", 0, 0, 0], ["Co", "4d", 0, 0.5, 0.25], ["As", "4e", 0, 0, 0.3462]], "relaxed_in": "r²SCAN", "starting_structure": "a calculated one from the Materials Project"}, "ground_state": {"method": "r²SCAN", "program": "our DFT code", "energy_above_hull_meV_per_atom": 0, "magnetic_order": "none"}, "run_times": {"this_property": ["Our DFT code, r²SCAN single point with Bader charges (5 atoms, 1,125 k-points): 16 s on 4 vCPUs (AMD EPYC)."]}}